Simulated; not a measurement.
{"film": "amorphous Ga–Zn oxide (Ga:Zn = 1:1)", "defect": "one added Cl", "series": "Added Cl atoms in amorphous Ga–Zn oxide (Ga:Zn = 1:1), from site to site", "method": "Plane-wave PAW DFT in our DFT code, at the one k-point (¼, ¼, ¼) and at the film's own fixed lattice. r²SCAN found the structures, with the middle of a smooth cutoff at 330 eV in the searches and then at 540 eV. HSE06, DD-PBE0 and HISS are single points at those structures, at 510 eV. DD-PBE0 has 1/ε∞ = 0.306 of exact exchange, by the film's calculated ε∞, and HISS is a double range-separated hybrid. An even number of electrons was relaxed without spin, and then tested for a lower magnetic state in r²SCAN, but not in the hybrids. \"HSE06, relaxed\" is no single point, but has each structure converged again in HSE06. At each charge DFT relaxed starting structures about the site. Where a first round of those gave a form of the wanted sort, with an even number of electrons, a learned potential proposed more. The lowest form of that sort was taken, which needn't be the lowest in the cell. Where hops were searched, it then settled, step by step, into any lower minimum that it reaches with its charge kept, either over less than 0.2 eV or, if that minimum is no hop away, by a way no higher than its lowest hop. The film wasn't annealed about it. Only the ion Cl⁻ was searched, between the film's atoms or in the place of an O that it pushes out. The first starts lay within about 3.5 Å of the chosen O, and were followed wherever they relaxed to. A formation energy has the Fermi level at the same method's conduction edge, counts Cl from ½Cl₂ at rest, and has Kumagai and Oba's correction for a charge's images. The edges are from a 2×2×2 mesh through Γ. Electrons that spread over more than a quarter of the atoms are the band's, and give no value. Atoms' charges and spins, lengths and harmonic wavenumbers are r²SCAN's, the last with all but the defect's own atoms held. A free energy adds the ideal gases, those atoms' modes and an O₂'s spin states, less the chosen O's three modes for each O of the film that those atoms include or replace, and no other change in the film's vibrations or edges. To see whether the glass itself had relaxed, each of r²SCAN's forms was undone and relaxed, which can miss a gain. A form one hop away wasn't, and may include one. It's the end of a hop that was recorded, and others may end lower. In, Ga and Zn count as bonded to O, F or N within 2.65, 2.35 and 2.5 Å, and to Cl within 0.35 more. Two anions are bonded within 2.1 Å, or 2.3 with Cl. A metal's count of O leaves out an added O₂. Its bond to O is broken or made if it passes that length by 0.15 Å on both sides. Coordinates are in Å from the middle of the defect's anions, or from the O that has most of a lone hole, as are a form's distances to the chosen site and to other forms. The film's change leaves out any atom that is added or taken out, with its bonds.", "film's_making": "The film is modelled by 8 cubic, periodic and stoichiometric cells of 162 atoms, with no surface and no hydrogen of their own. A learned potential cooled each from a melt, at 10 K/ps from 1,900 to 700 K, at no pressure. r²SCAN relaxed the cells to zero pressure, though a cube keeps a shear stress of about 1 GPa, and aged them: it put a vacancy (neutral, and +2) or a proton at each O, or a hydride beside each metal atom, relaxed, undid that and relaxed again, and kept any form that was over 0.04 eV lower with no O–O or metal–metal bond. A wider search can still find lower ones. A sputtered or ALD film isn't made so, and its structure may differ.", "known_errors": "At 30 sites of ten such defects in three compositions, r²SCAN's search was repeated with up to twice the starts and other random shakes. Of their 55 forms, 51 kept their energy within 0.05 eV. The other four differed by 0.3 to 0.5 eV (20 to 35% of r²SCAN's mean gap), two each way, so a search can miss a lower form. In cells four times as large, relaxed again in r²SCAN at the lower cutoff and with no new search, 55 formation energies moved by 0.13 eV, and 39 levels by 0.12 (root mean squares; both about 9% of that gap). Those of charged added O, of two holes and of two trapped electrons moved by up to 0.5. At the same structures, 16 r²SCAN levels differed in VASP by 0.04 eV, and 47 formation energies by 0.08 (root mean squares; 3 and 6% of that gap).", "lab_check": "No energy or level of this defect in an amorphous film was compared with a measurement, so those and their trends with composition are unchecked. In crystals, the enthalpies of making ZnCl₂, GaCl₃ and InCl₃ from their metals' oxides and Cl₂, with O₂ given off, were compared with measured ones, at 298 K and with r²SCAN's harmonic modes. HSE06's were 0.06 eV off for each Cl (a root mean square; 25% of these small enthalpies), within our bar of 0.2 eV, r²SCAN's 28%, DD-PBE0's 24% and HISS's 9%. HSE06's changes between metals were off by 12% of the measured changes, within our bar of 50%. None has dispersion, which would lower these open crystals, so errors may cancel there. HSE06's gap of amorphous InGaZnO₄ is 21% under measured ones, and DD-PBE0's and HISS's are 8 to 9% over.", "cell": {"atoms": "Ga36 Zn36 O90", "side_Å": 12.66, "film's_density_g/cm³": 5.17}, "site": "cell 6, site 89, an O that was chosen at random, apart from its cell's others", "cell's_gap_eV": {"r²SCAN": 1.76, "HSE06": 2.97, "DD-PBE0": 4.23, "HISS": 3.91, "HSE06, relaxed": 2.98}, "calculated_static_permittivity_in_the_correction": 10.8, "charges": [{"charge": "−1", "starting_structures": "45", "it_is": "a chloride ion", "its_anions": [{"atom": "Cl", "its_metals_(and_how_many_O_each_has)": "Zn at 2.26 Å (4 O), Zn at 2.38 Å (4 O), Ga at 2.67 Å (4 O)", "Bader_charge_e": -0.66}], "from_the_chosen_site_Å": 2.77, "film's_change": {"furthest_move": "O by 0.40 Å"}, "atoms_within_3.5_Å_xyz": "Cl 0.00 0.00 0.00; Zn -0.50 -1.82 -1.24; Zn 1.67 1.49 -0.81; Ga -0.29 -1.73 2.01; O 0.47 2.69 0.09; O -2.22 -0.68 -1.76; O -0.49 -2.83 0.55; O 1.45 -1.05 2.34; O -1.60 -0.53 2.44; O -2.59 1.67 0.04; O 3.07 -0.10 -0.30; Ga -2.29 1.17 -1.72; O 1.54 -2.06 -1.96; Ga 2.77 -1.32 1.03; O -0.86 1.95 -2.59; O 1.88 0.77 -2.68; Zn 0.56 2.66 1.98; Zn -3.13 0.23 1.29", "its_own_atoms'_wavenumbers_cm⁻¹": [305, 207, 186], "formation_energy_eV": {"r²SCAN": -0.92, "HSE06": -0.82, "DD-PBE0": -1.43, "HISS": -1.35, "HSE06, relaxed": -0.84}, "of_which_the_images'_correction_in_r²SCAN_eV": 0.15, "to_add_for_a_free_energy_eV": {"against": "1 bar of Cl₂", "100 °C": 0.36}}], "note_on_the_runs": "A run of rough relaxations has up to four, with the time of all and the steps of the longest.", "run_times": ["rough r²SCAN relaxations of a search, in our DFT code, 14 runs (162 to 163 atoms): 56 to 782 s each on 4 vCPUs (AMD EPYC, Intel Xeon).", "relaxations with a learned potential, and not DFT (163 atoms): 5 s on one shared H100.", "r²SCAN relaxation and single point, in our DFT code, 2 runs (162 to 163 atoms): 260 to 550 s each on 8 vCPUs (Intel Xeon).", "single points in HSE06, DD-PBE0, HISS, with the search for lower states, in our DFT code, 2 runs (162 to 163 atoms): 37 to 62 s each on one H100.", "HSE06 relaxation and single point, in our DFT code, 2 runs (162 to 163 atoms): 19 to 20 s each on one H100.", "r²SCAN force constants by finite differences, in our DFT code, 2 runs (162 to 163 atoms): 199 to 250 s each on 8 vCPUs (AMD EPYC).", "the molecule Cl₂ in each method, with its modes, in our DFT code (2 atoms): 325 s on 8 vCPUs (Intel Xeon).", "single points in r²SCAN, HSE06, DD-PBE0, HISS, with the search for lower states, in our DFT code (162 atoms): 131 s on one H100.", "single points in HSE06, with the search for lower states, in our DFT code (162 atoms): 38 s on one H100."]}